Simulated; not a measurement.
{"formula": "TiPO4", "space_group": "Cmcm", "property": "a calculation that gave no result", "of": {"calculation": "magnetocrystalline anisotropy", "settings": {"functional": "r2SCAN", "self-consistent": false}}, "method": {"name": "magnetocrystalline anisotropy, for the crystal as relaxed in r²SCAN+U (U = 1.4 eV on Ti)", "program": "dft"}, "notes": ["The remaining notes are on the crystal's structure and ground state.", "r²SCAN+U can choose the wrong magnetic order, or give one to a crystal that really has none.", "A U can give moments to a compound with one d electron that really has none, as it does the metal SrVO₃, and VO₂, whose ions really pair."], "structure": {"cell": {"a": 5.305, "b": 7.932, "c": 6.434}, "sites": [["Ti", "4a", 0, 0, 0], ["P", "4c", 0, 0.3496, 0.25], ["O", "8f", 0, 0.2423, 0.0541], ["O", "8g", 0.2411, 0.4617, 0.25]], "relaxed_in": "r²SCAN+U (U = 1.4 eV on Ti)", "starting_structure": "a measured one from the Crystallography Open Database"}, "ground_state": {"method": "r²SCAN+U", "program": "dft", "energy_above_hull_meV_per_atom": 0, "magnetic_order": "antiferromagnetic"}, "notes_on_the_results": {"notes": ["The anisotropy is not settled, since second variation couldn't be solved, and self-consistent runs alone aren't made for an order of so low a symmetry. The finest k-mesh has 36 points, with a smearing of 0.05 eV."]}, "run_times": {"this_calculation": ["r²SCAN single point with force-theorem magnetic anisotropy, stopped by an error (24 atoms, 36 k-points, spin-polarised): 24 s on 16 vCPUs (AMD EPYC).", "r²SCAN single point (24 atoms, 36 k-points, spin-polarised): 23 s on 4 vCPUs (AMD EPYC).", "pymatgen, Ewald sums of magnetic dipoles: 1 s on 4 vCPUs (AMD EPYC).", "Together these used 8.0 vCPU-minutes."]}}